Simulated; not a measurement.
{"formula": "K3NaHf2S6", "space_group": "C2/m", "property": "effective masses", "method": {"name": "r²SCAN without spin–orbit coupling or phonons, as the bare bands' conductivity masses, averaged over each edge's carriers at 300 K", "program": "The DFT code and BoltzTraP2 26.3.1", "known_error": "In our tests against HSE06 with spin–orbit coupling, r²SCAN's mean masses were 8% off for the electrons of 12 semiconductors and 13% off for the holes of nine, which were mostly too light."}, "notes": ["A carrier's mass is the harmonic mean over directions.", "The distance to the next band is the least at one k-point, among the states within 0.1 eV of the edge.", "Coordinates of k are in the reciprocal axes of the conventional cell.", "The remaining notes are on the crystal's structure and ground state.", "The gap in r²SCAN is typically 20 to 30% too narrow, by our tests."], "structure": {"cell": {"a": 6.739, "b": 11.68, "c": 7.591, "beta": 107.24}, "sites": [["K", "2a", 0, 0, 0], ["K", "4g", 0, 0.3443, 0], ["Na", "2d", 0, 0.5, 0.5], ["Hf", "4h", 0, 0.1678, 0.5], ["S", "4i", 0.2006, 0, 0.6936], ["S", "8j", 0.2506, 0.1831, 0.302]], "relaxed_in": "r²SCAN", "starting_structure": "a calculated one from the Open Quantum Materials Database"}, "values": {"electron_mass_mₑ": 1.1, "electron_masses_by_direction_mₑ": {"at 18° from the normal to the bc plane": 0.8, "along b": 1.2, "at 18° from c": 1.4}, "electron_density_of_states_mass_mₑ": 1.3, "effective_density_of_conduction_states_at_300_K_per_cm3": 3.9e+19, "conduction_bottom_at": "zone-boundary point k = (0, 1, 0)", "distance_to_the_next_conduction_band_eV": 0.1, "hole_mass_mₑ": 1.1, "hole_masses_by_direction_mₑ": {"along a": 0.67, "along b": 0.93, "normal to the ab plane": 7.0}, "hole_density_of_states_mass_mₑ": 1.8, "effective_density_of_valence_states_at_300_K_per_cm3": 6.2e+19, "valence_top_at": "Γ", "distance_to_the_next_valence_band_eV": 0.0}, "ground_state": {"method": "r²SCAN", "program": "dft", "energy_above_hull_meV_per_atom": 0, "magnetic_order": "none"}, "run_times": {"this_property": ["r²SCAN single point with band energies, 6 runs (12 atoms, 40 k-points): from 10 s (bands at 55 k-points) to 24 s (bands at 320 k-points) on 16 vCPUs (Intel Xeon), summing to 1.7 min.", "BoltzTraP2, band interpolation and Boltzmann transport (12 atoms, 6 bands, 689 irreducible k-points): 41 s on 4 vCPUs (AMD EPYC).", "Together these used 30 vCPU-minutes."]}}